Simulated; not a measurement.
{"formula": "Sr12Pd6Bi", "space_group": "Im-3", "property": "relaxed structure and formation energy", "method": {"name": "r²SCAN", "program": "dft", "known_error": "On alloys and other crystals with few anions or none in our tests, it missed measured formation enthalpies by 0.05 eV per atom and volumes by 1.5% on average. Its competing phases and elements may have used any of our builds. Put on one zero, their energies agreed within 0.13 meV per atom in nine of ten, but about one magnetic run in fifty ended in another state."}, "notes": ["A learned potential took the relaxation's first steps, and DFT finished it. No distortion of lower symmetry was looked for, except any that an order of spins or orbitals brings, so the crystal may be unstable against one.", "The values with spin–orbit coupling rest on a further run, with no atom moved and the spins started along c. All the others leave it out.", "The hull is built from a list of measured and predicted phases of these elements, in the same method. Most of those were relaxed by a learned potential and then loosely by DFT, which in a few left the potential's cell as it was.", "In our tests the cohesive energies of 22 transition metals missed by 0.4 eV per atom on average, and a compound carries its elements' errors in proportion.", "Without spin–orbit coupling, which lowers free atoms of Tl, Pb, Bi and Po, the cohesive energy is too high.", "The states at the Fermi level are averaged over about 0.1 eV.", "The formation energy is relative to fcc Sr (ferromagnetic in r²SCAN, unlike the real metal; the moments lower that metal by about 8 meV per Sr atom), fcc Pd (ferromagnetic in r²SCAN, unlike the real metal; the moments lower that metal by about 10 meV per Pd atom) and rhombohedral Bi.", "Our list of phases has no other structure of this formula, so none was compared."], "caution": "Some of these results are doubtful; see the notes after them.", "values": {"formation_energy_eV_per_atom": -0.521, "energy_above_hull_meV_per_atom": 62, "cohesive_energy_eV_per_atom": 3.07, "band_gap_eV": 0.0, "states_at_fermi_level_per_eV_per_atom": 0.6, "unenhanced_sommerfeld_coefficient_mJ_per_K2_per_mol_of_atoms": 1.42, "density_g_per_cm3": 4.79, "volume_Å3_per_atom": 34.63, "magnetic_order": "ferromagnetic", "kind_of_order_is_decided_in_this_method": false, "net_moment_μB_per_formula_unit": 1.61, "formation_energy_with_spin_orbit_eV_per_atom": -0.514, "band_gap_with_spin_orbit_eV": 0.0, "states_at_fermi_level_with_spin_orbit_per_eV_per_atom": 0.57, "dimensions_of_bonding": 3, "is_polar": false, "nearest_neighbours_Å": {"Pd–Pd": 2.68, "Sr–Pd": 2.99, "Sr–Bi": 3.94}, "neighbours": {"Sr": "3 Pd (1 at 2.99 and 2 at 3.17 Å) and 1 Bi at 3.94 Å", "Pd": "1 Pd at 2.68 Å and 6 Sr (2 at 2.99 and 4 at 3.17 Å)", "Bi": "12 Sr at 3.94 Å [icosahedron]"}, "shortest_distances_of_other_pairs_Å": {"Sr–Sr": 3.97}, "lowest_mixture_of_other_formulas": [{"formula": "Sr3Pd2", "space_group": "R-3", "share_of_atoms": 0.579, "formation_energy_eV_per_atom": -0.538, "structure_is_by_analogy": true}, {"formula": "Sr7Pd3", "space_group": "Pnma", "share_of_atoms": 0.281, "formation_energy_eV_per_atom": -0.425, "structure_is_by_analogy": true}, {"formula": "Sr5Bi3", "space_group": "P6_3/mcm", "share_of_atoms": 0.14, "formation_energy_eV_per_atom": -1.086, "structure_is_from": "the Materials Project"}], "energy_above_that_mixture_meV_per_atom": 62}, "structure": {"cell": {"a": 10.959}, "sites": [["Sr", "24g", 0, 0.1813, 0.3103], ["Pd", "12e", 0.1222, 0, 0.5], ["Bi", "2a", 0, 0, 0]], "relaxed_in": "r²SCAN", "before_relaxation": {"source": "a calculated one from the Alexandria database", "space_group": "Im-3", "cell": {"a": 11.008}, "sites": [["Sr", "24g", 0, 0.1811, 0.3092], ["Pd", "12e", 0.1235, 0, 0.5], ["Bi", "2a", 0, 0, 0]]}}, "notes_on_the_results": {"notes": ["The magnetic order is undecided, since the lowest states are too close to rank with confidence. DFT often gives a metal weak moments that the real one lacks, so this one's may not be real."]}, "run_times": {"relaxation_and_ground_state": ["The learned potential PET-MAD, first guess at the structure, which DFT may not use (19 atoms): 11 s on 4 vCPUs (AMD EPYC).", "r²SCAN single point, 2 runs (19 atoms): 24 s (4×4×4 k-mesh, light settings) and 53 s (3×3×3 k-mesh, spin-polarised) on 4 vCPUs (Intel Xeon).", "r²SCAN single point, 5 runs (spin-polarised, light settings): from 16 s to 43 s (both of those: 19 atoms, 4×4×4 k-mesh) on 16 vCPUs (Intel Xeon), summing to 2.2 min.", "r²SCAN relaxation, 4 runs (19 atoms): from 36 s (4×4×4 k-mesh, spin-polarised, 4 steps) to 94 s (6×6×6 k-mesh, spin-polarised, 2 steps) on 16 vCPUs (Intel Xeon), summing to 3.7 min.", "r²SCAN single point with band energies (19 atoms, 6×6×6 k-mesh, bands at 38 k-points, spin-polarised): 1.9 min on 16 vCPUs (Intel Xeon).", "r²SCAN single point with density of states (19 atoms, 3×3×3 k-mesh, 6×6×6 k-mesh for the density of states, spin-polarised): 50 s on 16 vCPUs (Intel Xeon).", "r²SCAN+SOC single point with density of states (19 atoms, 3×3×3 k-mesh, 6×6×6 k-mesh for the density of states): 2.7 min on 16 vCPUs (Intel Xeon).", "Together these used 3.1 vCPU-hours."]}}